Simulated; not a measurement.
{"material": "amorphous SiO₂/largely crystalline HfO₂ with an oxide layer of 75% Sr and 25% Y", "family": "dipole layers between amorphous silica and largely crystalline hafnia", "design": {"dopant": "Y", "codopant": "Sr", "share": 75}, "added_cations_1e14_per_cm2": {"Sr": 5.44, "Y": 1.81}, "method": "Learned potentials made this structure. NEP89 quenched the two films, and PET-MAD relaxed them, and then, with every mass set to 25 u, melted the middle of the stack at 5000 K, held it at 3200 K for 4.5 ps, cooled it to 1400 K in 9 ps and then to 100 K, and relaxed it. r²SCAN at 500 eV (PAW, Γ point, dipole correction) then relaxed it for up to 12 steps, towards 0.12 eV/Å. Atoms tagged 0 stayed where the potentials put them, and those tagged 2 moved as one body. The undoped stacks' and crystalline oxides' values were calculated beforehand in the DFT code, with the same PAW files. A threshold shift is the vacuum step of a blank, which is the same stack with a layer of HfO₂, less this stack's.", "check_against_measurements": "This method missed its check: for six elements, differences between mean shifts were 0.32 V off, where 0.25 was allowed and predicting no change gives 0.44. That supports a large change's direction, and not its size. The other quantities are unchecked. Measured with Sr alone, in other stacks: the most negative of five caps of unknown dose (Kirsch et al., Applied Physics Letters, 2008), whose shifts were 0.25 to 0.6 V in size (Sivasubramani et al., VLSI Symposium 2007). Measured with Y alone, in other stacks: −0.14 V for 0.1 nm of its oxide, and −0.22 V for 0.7 nm (Zheng et al., IEEE Transactions on Electron Devices, 2022).", "limits": "There is no silicon channel, gate metal or fixed charge, and the layer was put at the interface by hand. The potentials have no explicit long-range electrostatics. PET-MAD's energies favour large dipoles more than r²SCAN's do, so it probably exaggerates differences between layers. The slab's free faces can set its gap. The melt's height is fixed by an assumed volume for each oxide, which the added thickness mostly repeats.", "note": "This is one small glass. Its step scatters from glass to glass by 0.6 to 1.2 V, depending on the layer, so only the mean of many is a prediction. A state's shares are as the DFT code divides it among the atoms, and another division would give other shares.", "zero_of_the_shifts": "The blank only adds HfO₂ to HfO₂, which should shift nothing, yet its vacuum step lies 0.26 ± 0.05 V from that of the stack with no layer, for an unknown cause. So the zero of these shifts is unsure by about that much, and those from the blank were mostly more negative than the measured ones.", "threshold_shift_of_all_cells_V": {"mean": -1.021, "standard_error": 0.069, "cells": 126, "mean_from_the_stack_with_no_layer": -0.76}, "r2SCAN": {"vacuum_step_hafnia_less_silica_eV": -0.51, "slab_gap_eV": 4.295, "highest_filled_state_shares": {"O": 0.96, "Si": 0.0, "Hf": 0.04, "Sr": 0.0, "Y": 0.0}, "lowest_empty_state_shares": {"O": 0.47, "Si": 0.01, "Hf": 0.48, "Sr": 0.02, "Y": 0.01}, "threshold_shift_V": -1.117, "largest_force_left_eV_per_angstrom": 0.091, "dopants": {"Sr": {"effective_coordination_number": 5.25, "oxygen_bond_angstrom": 2.557, "share_of_its_oxygens_on_Si": 0.6, "share_of_its_oxygens_on_Hf": 0.53}, "Y": {"effective_coordination_number": 5.85, "oxygen_bond_angstrom": 2.302, "share_of_its_oxygens_on_Si": 0.46, "share_of_its_oxygens_on_Hf": 0.62}}, "Si_O_Si_bridges": 42, "oxygens_on_one_Si": 13, "O_O_bonds": 0}, "structure_from_the_learned_potentials": {"cell_angstrom": [10.5, 10.5, 29.0], "elements": "O O O Si O Si Si Si O O O O O O Si O Si Si O O O O O O Si O Si O O Si Si Si O Si O O O Si Si O O O O O O O O Si O O O Si O Si O O O O O O Si O Si O Si O Si O Si O Si O O O O O O O Hf O O O O O O Hf Hf Hf O Hf O Hf O O Hf O O O O O O O O O O Hf O O Hf O O O O Hf O Hf Hf O O O O Hf O Hf O O Hf O O O Hf Hf O O Hf Hf Hf Hf O Hf Hf O O Hf O O O O Sr O Sr O O Sr Y O Sr O Y Sr Sr", "tags": "10100011111111100111100011000101010111110011101110101110000000100111000011211211212212221111122212121121122211221111222221211221111121222221222111111111111111111", "positions_angstrom": [[3.27, 8.332, 10.764], [4.009, 0.845, 5.645], [4.684, 10.232, 11.85], [4.506, 9.771, 5.76], [3.148, 3.468, 6.112], [2.521, 4.906, 6.709], [3.599, 4.674, 9.591], [8.904, 2.97, 9.175], [5.214, 1.84, 13.908], [8.462, 7.008, 11.696], [6.616, 9.497, 14.671], [2.061, 10.272, 12.057], [1.295, 3.275, 12.412], [9.212, 3.552, 12.863], [5.176, 3.418, 13.515], [4.399, 2.02, 8.005], [7.486, 9.611, 5.951], [3.684, 1.901, 9.46], [3.695, 3.993, 13.128], [3.046, 0.43, 9.773], [6.224, 6.75, 14.268], [7.993, 0.663, 5.81], [10.472, 0.589, 6.195], [8.596, 8.468, 5.537], [6.213, 10.45, 11.1], [7.349, 9.463, 11.78], [9.773, 7.464, 6.093], [3.448, 8.718, 5.049], [9.188, 4.302, 8.222], [2.196, 3.535, 13.76], [3.411, 1.947, 6.708], [8.715, 8.558, 11.482], [0.634, 7.739, 5.204], [7.164, 7.985, 14.844], [2.069, 1.305, 7.366], [6.91, 1.404, 11.38], [9.045, 8.763, 9.891], [0.569, 10.29, 12.854], [10.28, 2.762, 12.016], [7.432, 3.345, 9.82], [2.666, 6.396, 6.001], [0.243, 10.16, 8.59], [0.982, 7.748, 9.808], [2.786, 3.23, 9.702], [9.986, 2.813, 10.371], [9.349, 5.873, 6.02], [5.899, 10.022, 9.595], [3.273, 9.909, 11.004], [1.525, 6.975, 12.339], [8.902, 1.745, 8.088], [4.849, 2.007, 10.553], [9.834, 4.478, 6.734], [2.871, 5.805, 10.489], [6.143, 2.961, 10.804], [9.967, 9.168, 12.383], [1.863, 9.152, 6.889], [10.144, 7.732, 7.67], [6.03, 9.548, 5.179], [9.42, 3.087, 5.929], [0.948, 4.583, 6.883], [9.185, 1.55, 6.488], [3.348, 5.159, 8.066], [2.077, 7.176, 10.868], [7.209, 9.273, 7.514], [2.166, 7.961, 5.775], [6.175, 3.715, 12.278], [10.385, 8.616, 9.0], [5.167, 4.425, 10.024], [1.078, 0.036, 7.25], [4.611, 9.432, 7.358], [5.838, 8.989, 8.312], [5.655, 7.423, 8.701], [3.992, 6.123, 16.068], [3.119, 4.866, 19.302], [1.646, 4.318, 23.899], [5.55, 4.02, 14.997], [0.338, 7.839, 20.257], [4.085, 0.809, 23.949], [5.445, 2.17, 16.128], [1.784, 2.889, 18.425], [1.682, 2.571, 21.942], [10.058, 2.356, 17.363], [1.645, 0.818, 23.895], [6.898, 7.812, 23.9], [3.151, 0.744, 19.199], [5.523, 4.312, 22.426], [0.275, 4.315, 22.423], [8.191, 6.061, 23.523], [0.417, 4.437, 20.298], [6.997, 2.326, 19.887], [0.906, 5.989, 17.814], [1.431, 6.175, 19.717], [4.074, 3.133, 17.318], [4.088, 4.311, 23.95], [5.523, 0.81, 22.427], [9.336, 0.814, 23.951], [4.416, 0.492, 16.039], [1.684, 9.563, 21.941], [7.936, 4.993, 16.508], [9.339, 4.313, 23.949], [3.175, 8.968, 17.449], [0.262, 0.901, 20.244], [9.654, 2.566, 22.133], [6.458, 2.43, 17.946], [8.56, 3.403, 19.207], [8.189, 9.561, 23.525], [9.659, 9.566, 22.136], [4.406, 2.561, 22.136], [9.95, 9.598, 19.609], [3.798, 8.829, 14.618], [6.933, 6.064, 21.94], [9.657, 6.063, 22.13], [5.627, 0.843, 20.326], [5.982, 5.776, 16.17], [5.482, 7.966, 20.312], [0.019, 2.693, 19.36], [8.188, 2.563, 23.526], [4.408, 9.56, 22.133], [6.934, 9.557, 21.942], [6.898, 4.315, 23.896], [1.647, 7.812, 23.893], [4.828, 9.02, 16.282], [1.684, 6.06, 21.937], [4.774, 5.995, 19.759], [1.68, 4.784, 14.662], [4.408, 6.061, 22.133], [0.272, 0.816, 22.426], [8.169, 0.601, 19.686], [10.254, 1.149, 12.413], [5.42, 3.976, 20.241], [3.745, 9.328, 19.263], [3.593, 2.713, 19.208], [9.339, 7.811, 23.946], [7.429, 2.041, 15.691], [0.275, 7.812, 22.421], [5.526, 7.81, 22.426], [2.939, 6.06, 23.522], [2.938, 2.562, 23.524], [4.088, 7.81, 23.95], [8.274, 3.16, 17.116], [2.939, 9.559, 23.524], [6.931, 2.561, 21.943], [6.895, 0.812, 23.896], [6.813, 9.546, 19.792], [2.462, 2.241, 14.68], [8.315, 8.453, 19.236], [5.738, 5.877, 18.149], [6.61, 7.756, 16.461], [3.615, 6.646, 13.69], [0.008, 9.502, 17.82], [7.12, 6.03, 9.762], [3.12, 7.368, 19.688], [8.732, 7.653, 14.826], [9.26, 7.28, 17.229], [2.443, 4.785, 16.827], [1.082, 10.316, 14.354], [9.917, 5.955, 13.367], [5.508, 9.601, 18.27], [3.468, 0.328, 13.953], [7.896, 0.96, 13.647], [1.471, 0.585, 16.803]]}, "structure_after_r2SCAN": {"cell_angstrom": [10.5, 10.5, 29.0], "elements": "O O O Si O Si Si Si O O O O O O Si O Si Si O O O O O O Si O Si O O Si Si Si O Si O O O Si Si O O O O O O O O Si O O O Si O Si O O O O O O Si O Si O Si O Si O Si O Si O O O O O O O Hf O O O O O O Hf Hf Hf O Hf O Hf O O Hf O O O O O O O O O O Hf O O Hf O O O O Hf O Hf Hf O O O O Hf O Hf O O Hf O O O Hf Hf O O Hf Hf Hf Hf O Hf Hf O O Hf O O O O Sr O Sr O O Sr Y O Sr O Y Sr Sr", "tags": "10100011111111100111100011000101010111110011101110101110000000100111000011211211212212221111122212121121122211221111222221211221111121222221222111111111111111111", "positions_angstrom": [[3.208, 8.325, 10.779], [4.009, 0.845, 5.645], [4.631, 10.233, 11.824], [4.506, 9.771, 5.76], [3.148, 3.468, 6.112], [2.521, 4.906, 6.709], [3.542, 4.664, 9.593], [8.866, 2.978, 9.163], [5.134, 1.893, 13.842], [8.408, 7.044, 11.683], [6.49, 9.562, 14.635], [1.994, 10.302, 12.011], [1.256, 3.291, 12.369], [9.172, 3.602, 12.842], [5.113, 3.472, 13.466], [4.399, 2.02, 8.005], [7.486, 9.611, 5.951], [3.65, 1.893, 9.446], [3.634, 4.062, 13.084], [3.023, 0.414, 9.741], [6.095, 6.812, 14.227], [7.993, 0.663, 5.81], [10.472, 0.589, 6.195], [8.596, 8.468, 5.537], [6.157, 10.468, 11.086], [7.297, 9.49, 11.771], [9.773, 7.464, 6.093], [3.448, 8.718, 5.049], [9.188, 4.302, 8.222], [2.139, 3.593, 13.717], [3.411, 1.947, 6.708], [8.664, 8.594, 11.469], [0.634, 7.739, 5.204], [7.036, 8.047, 14.8], [2.069, 1.305, 7.366], [6.858, 1.425, 11.355], [9.006, 8.8, 9.881], [0.512, 10.334, 12.824], [10.232, 2.797, 12.0], [7.378, 3.341, 9.778], [2.666, 6.396, 6.001], [0.243, 10.16, 8.59], [0.927, 7.746, 9.808], [2.735, 3.215, 9.667], [9.938, 2.843, 10.362], [9.349, 5.873, 6.02], [5.872, 10.036, 9.577], [3.22, 9.907, 10.988], [1.436, 6.979, 12.328], [8.902, 1.745, 8.088], [4.79, 2.01, 10.561], [9.834, 4.478, 6.734], [2.793, 5.792, 10.475], [6.092, 2.97, 10.785], [9.909, 9.207, 12.37], [1.863, 9.152, 6.889], [10.144, 7.732, 7.67], [6.03, 9.548, 5.179], [9.42, 3.087, 5.929], [0.948, 4.583, 6.883], [9.185, 1.55, 6.488], [3.348, 5.159, 8.066], [2.014, 7.17, 10.867], [7.209, 9.273, 7.514], [2.166, 7.961, 5.775], [6.137, 3.754, 12.245], [10.347, 8.626, 9.0], [5.105, 4.411, 10.023], [1.078, 0.036, 7.25], [4.611, 9.432, 7.358], [5.838, 8.989, 8.312], [5.655, 7.423, 8.701], [3.895, 6.101, 16.067], [3.033, 4.937, 19.235], [1.542, 4.38, 23.821], [5.496, 4.073, 14.943], [0.239, 7.896, 20.175], [3.981, 0.871, 23.871], [5.388, 2.243, 16.08], [1.742, 2.948, 18.371], [1.577, 2.634, 21.864], [10.025, 2.459, 17.273], [1.541, 0.88, 23.817], [6.793, 7.875, 23.822], [3.079, 0.828, 19.176], [5.418, 4.374, 22.348], [0.17, 4.377, 22.346], [8.086, 6.124, 23.446], [0.327, 4.507, 20.224], [6.938, 2.369, 19.818], [0.807, 6.017, 17.752], [1.349, 6.244, 19.645], [4.039, 3.194, 17.284], [3.983, 4.373, 23.872], [5.418, 0.873, 22.349], [9.231, 0.876, 23.873], [4.352, 0.569, 15.984], [1.579, 9.625, 21.863], [7.86, 5.047, 16.435], [9.234, 4.375, 23.871], [3.073, 9.091, 17.404], [0.166, 0.969, 20.161], [9.55, 2.628, 22.056], [6.409, 2.477, 17.878], [8.505, 3.43, 19.136], [8.085, 9.623, 23.447], [9.555, 9.628, 22.058], [4.302, 2.623, 22.058], [9.853, 9.667, 19.537], [3.685, 8.887, 14.603], [6.828, 6.126, 21.862], [9.553, 6.126, 22.052], [5.543, 0.908, 20.248], [5.887, 5.826, 16.139], [5.391, 8.028, 20.243], [-0.026, 2.768, 19.29], [8.084, 2.625, 23.448], [4.303, 9.622, 22.055], [6.829, 9.62, 21.864], [6.793, 4.377, 23.818], [1.543, 7.874, 23.815], [4.742, 9.106, 16.254], [1.579, 6.122, 21.859], [4.689, 6.07, 19.693], [1.591, 4.839, 14.6], [4.303, 6.123, 22.055], [0.167, 0.879, 22.348], [8.087, 0.644, 19.628], [10.189, 1.186, 12.388], [5.313, 4.026, 20.16], [3.654, 9.41, 19.219], [3.558, 2.794, 19.178], [9.235, 7.873, 23.868], [7.375, 2.095, 15.632], [0.17, 7.874, 22.343], [5.421, 7.872, 22.348], [2.834, 6.122, 23.444], [2.833, 2.625, 23.447], [3.983, 7.872, 23.872], [8.223, 3.221, 17.052], [2.834, 9.622, 23.446], [6.827, 2.624, 21.865], [6.79, 0.874, 23.818], [6.727, 9.596, 19.728], [2.417, 2.318, 14.66], [8.223, 8.518, 19.15], [5.706, 5.942, 18.12], [6.496, 7.812, 16.414], [3.472, 6.693, 13.733], [-0.076, 9.581, 17.757], [7.043, 6.022, 9.847], [3.034, 7.443, 19.604], [8.606, 7.732, 14.775], [9.175, 7.344, 17.181], [2.323, 4.76, 16.797], [1.034, 10.374, 14.319], [9.814, 5.987, 13.389], [5.418, 9.655, 18.212], [3.398, 0.378, 13.92], [7.836, 0.976, 13.632], [1.436, 0.653, 16.779]]}, "run_times": ["melt and quench of 2 cells with the learned potential PET-MAD, 64 runs (161 atoms): 2,506 to 7,075 s each on 4 vCPUs (AMD EPYC, Intel Xeon).", "r²SCAN relaxation, 128 runs (161 atoms): 135 to 1,122 s each on 16 vCPUs (AMD EPYC, Intel Xeon).", "HSE06 single point, 4 runs (161 atoms): 545 to 1,214 s each on 16 vCPUs (AMD EPYC, Intel Xeon)."]}